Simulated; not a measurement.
{"formula": "Pd3S", "space_group": "I-4", "property": "optical response and colour of a metal", "method": {"name": "r²SCAN", "program": "dft", "known_error": "In our tests on 21 metals, its reflectance near 633 nm missed the measured one by 4 percentage points in the median, but by 19 to 28 in copper, TiN and AuAl₂, and in an earlier test by 38 in VN."}, "notes": ["The spectrum is that of independent particles, without local fields or spin–orbit coupling. The free electrons' damping isn't calculated, but taken as 0.1 eV. The transitions between bands are smeared by 0.1 eV, and their lifetimes, which would smooth peaks and dips, are left out.", "A reflectance is a flat surface's at normal incidence, and the colour is that of its mirror reflection in daylight. They and ε are means over polarisations. The film is free-standing and has that mean ε, and the sunlight is AM1.5G. The sphere is far smaller than the wavelength, and a value for a range is a mean over photon energy.", "The lowest plasmon is taken as the first energy at which ε₁ rises through zero with an ε₂ under 2, or under 5 if that zero is sharp. The strongest peak of energy loss can lie far higher. Over 8 eV ε₁ often grazes zero, so the plasmon can be many eV wide, and another zero could have counted. Its energy hasn't been tested against measurement."], "values": {"unscreened_plasma_energy_of_free_electrons_eV": 1.67, "least_unscreened_plasma_energy_over_polarisations_eV": 1.6, "polarisation_of_plasmon_and_onset": "along c", "lowest_plasmon_eV": 17.18, "interband_onset_eV": null, "reflectance_percent": {"450 nm": 50, "550 nm": 52, "633 nm": 54, "650 nm": 55}, "permittivity_at_633_nm": {"ε1": -1.1, "ε2": 19}, "interband_ε2": {"0.5 eV": 75, "0.75 eV": 63, "1 eV": 46, "1.25 eV": 34, "1.5 eV": 26, "2 eV": 18, "3 eV": 13, "5 eV": 5.6}, "plasmonic_quality_−ε1/ε2_at_633_nm": 0.06, "colour_CIELAB": {"L*": 77, "a*": 1, "b*": 2, "C*": 2}, "sunlight_absorbed_by_an_opaque_piece_percent": 43, "daylight_through_a_10_nm_film_percent": 26, "width_of_hyperbolic_range_eV": 0.0, "absorption_of_a_small_sphere_in_water_um2_per_um3": {"400 to 700 nm": 16, "700 to 1350 nm": 4.9}, "mean_interband_ε2_from_800_to_2500_nm": 47}, "structure": {"cell": {"a": 10.05, "c": 4.742}, "sites": [["Pd", "8g", 0.0219, 0.1434, 0.2442], ["Pd", "8g", 0.0924, 0.6009, 0.4759], ["Pd", "8g", 0.185, 0.7042, 0.9742], ["S", "8g", 0.0095, 0.2258, 0.7396]], "relaxed_in": "r²SCAN", "starting_structure": "a calculated one from the Alexandria database"}, "ground_state": {"method": "r²SCAN", "program": "dft", "energy_above_hull_meV_per_atom": 103, "magnetic_order": "none"}, "notes_on_the_results": {"notes": ["The free electrons' plasma energy is 1.67 eV (1.6 across c and 1.8 along c). The plasmon is given for light polarised along c, where the crystal conducts best. That polarisation's ε₁ first rises through zero at 0.11 eV, but with an ε₂ of 176 that is too damped to count as a plasmon. The lowest zero that is sharp, or has little loss, is the plasmon at 17.18 eV.", "For light polarised along c, the ε₂ of the transitions between bands is already over 1 at 0.3 eV, the lowest energy that is looked at, so no onset is given. A clear window, in which it stays under 1 just above the plasmon, is looked for only where the plasmon lies under 5 eV.", "At 633 nm, by axis, ε is −2.2 + 19i across c and 1.2 + 17i along c. Depending on the polarisation, it reflects 55% across c and 50% along c, a contrast of 5 points.", "The absorption of a small sphere of it in water has no strong, clear peak between 0.5 and 5 eV, but rises to 86 μm² per μm³ by 5 eV. The sphere's plasmon needs ε₁ near −3.5 and a small ε₂.", "From 1.89 eV to 2.68 eV, ε₁ is negative for one polarisation and positive for another, and that is the widest of several such stretches. But to count as hyperbolic it has to be larger in size than ε₂ in both, and no such range is 0.05 eV wide. Within that stretch it comes nearest at 2.24 eV, where ε is −1.7 + 17i across c and 1.9 + 18i along c.", "The remaining notes are on the crystal's structure and ground state.", "The crystal lies 103 meV per atom above another structure of this formula, one from the Materials Project in space group Cmcm."]}, "run_times": {"this_property": ["r²SCAN single point with independent-particle optics (16 atoms, 320 k-points, 80-point k-mesh for the optics, 255 bands, k·p interpolation between the k-points): 39 s on 16 vCPUs (AMD EPYC)."]}}